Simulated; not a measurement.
{"formula": "ZnAlF5·2H2O", "space_group": "Imma", "property": "phonon spectrum", "method": {"name": "harmonic phonons by finite displacements in r²SCAN", "program": "The DFT code for the forces and phonopy 4.13 for the interpolation, with our own scripts for the force constants and sums", "known_error": "In our tests of r²SCAN on insulators without moments, the highest optical frequency at Γ, without any longitudinal shift, was typically 1.3% from the measured one (91 crystals) and the entropy at 298 K 1.2% (62), with nine in ten within about 6 and 4%, but one soft polar mode was 30% too low."}, "notes": ["The force constants are from frozen waves at 5 distinct wavevectors, on a superlattice that is at least 12 Å across.", "The LO–TO splitting is from Born charges and ε∞ found by perturbation theory with r²SCAN.", "The optical frequencies at Γ are without the shift of the longitudinal modes.", "The sums over the modes are given whether or not the crystal survives to each temperature, and leave out anharmonicity and thermal expansion.", "An instability between the calculated wavevectors could be missed, as could a weak one to a uniform strain.", "The Debye temperature is that of a Debye spectrum with the same mean frequency, and can lie far from the usual one, which rests on the sound waves.", "The dispersion's lines are in the reciprocal axes of the conventional cell, and run from Γ up to the wave that doubles the primitive cell. A point with * is interpolated, which is least sure for the lowest branches, and can make a real mode imaginary. At ζ = 0 the longitudinal modes have their shift for that direction.", "Wavevectors q are in the reciprocal axes of the conventional cell. After ≡ comes the shortest equivalent one.", "The remaining notes are on the crystal's structure and ground state.", "The gap in r²SCAN is typically 20 to 30% too narrow, by our tests."], "values": {"has_imaginary_modes": false, "highest_frequency_cm-1": 3673, "optical_frequencies_at_gamma_cm-1": [83, 85, 105, 106, 109, 121, 132, 133, 142, 152, 157, 169, 171, 174, 183, 193, 200, 220, 225, 225, 233, 237, 261, 263, 283, 283, 313, 317, 323, 327, 330, 333, 338, 360, 367, 368, 371, 394, 409, 410, 411, 429, 436, 440, 443, 479, 493, 529, 559, 559, 562, 567, 595, 597, 600, 604, 607, 619, 635, 652, 685, 725, 732, 1655, 1663, 1708, 1710, 3566, 3567, 3577, 3590, 3601, 3612, 3613, 3614], "highest_longitudinal_frequency_at_gamma_cm-1": 3673, "frequencies_at_zone_boundary_cm-1": {"q = (0, 0, 1) ≡ (0, 1, 0)": [43, 52, 95, 100, 108, 109, 112, 121, 126, 132, 143, 144, 154, 159, 163, 174, 175, 185, 199, 206, 216, 222, 225, 235, 245, 258, 270, 278, 298, 306, 315, 316, 322, 332, 339, 345, 348, 356, 359, 398, 399, 403, 414, 418, 419, 424, 430, 431, 435, 526, 543, 557, 563, 579, 581, 585, 610, 611, 611, 618, 625, 649, 664, 726, 727, 745, 1653, 1666, 1703, 1719, 3563, 3568, 3577, 3604, 3605, 3605, 3606, 3625], "q = (1/2, 0, 1/2)": [48, 64, 79, 79, 97, 101, 108, 109, 118, 126, 132, 140, 154, 159, 165, 175, 193, 194, 205, 219, 222, 223, 223, 235, 236, 262, 270, 287, 297, 307, 307, 313, 323, 328, 348, 357, 370, 380, 385, 387, 391, 392, 418, 421, 428, 428, 437, 446, 476, 478, 488, 500, 535, 578, 605, 612, 624, 624, 625, 634, 634, 668, 670, 687, 713, 717, 1678, 1681, 1687, 1693, 3568, 3571, 3575, 3577, 3604, 3614, 3620, 3646], "q = (0, 1/2, 1/2)": [50, 62, 87, 88, 93, 95, 102, 117, 120, 135, 135, 144, 153, 160, 163, 164, 165, 186, 205, 208, 220, 222, 229, 230, 243, 269, 280, 295, 298, 307, 309, 315, 321, 330, 332, 354, 361, 370, 370, 376, 388, 405, 416, 418, 419, 431, 438, 442, 457, 464, 556, 556, 566, 569, 570, 592, 598, 600, 610, 644, 645, 649, 668, 694, 726, 732, 1655, 1670, 1708, 1715, 3564, 3568, 3585, 3604, 3606, 3610, 3614, 3616], "q = (1/2, 1/2, 0)": [72, 72, 86, 86, 91, 91, 115, 115, 126, 126, 138, 138, 146, 146, 173, 173, 185, 185, 207, 207, 218, 218, 235, 235, 257, 257, 274, 274, 301, 301, 318, 318, 320, 320, 346, 346, 376, 376, 391, 391, 397, 397, 415, 415, 438, 438, 451, 451, 475, 475, 489, 489, 555, 555, 589, 589, 620, 620, 638, 638, 663, 663, 690, 690, 704, 704, 1679, 1679, 1689, 1689, 3568, 3568, 3577, 3577, 3607, 3607, 3638, 3638]}, "dispersion_cm-1": {"(ζ, 0, 0)": {"ζ = 0": [0, 0, 0, 83, 85, 105, 106, 109, 121, 132, 133, 142, 152, 160, 169, 171, 174, 183, 200, 203, 220, 225, 225, 233, 237, 261, 263, 283, 283, 313, 317, 323, 327, 333, 338, 360, 362, 367, 368, 371, 409, 410, 411, 429, 436, 440, 441, 443, 479, 493, 533, 559, 559, 562, 590, 595, 597, 600, 604, 619, 635, 637, 685, 687, 725, 732, 1655, 1663, 1708, 1710, 3566, 3567, 3577, 3590, 3601, 3612, 3614, 3673], "ζ = 1/2*": [62, 71, 76, 85, 92, 106, 109, 119, 129, 131, 132, 138, 142, 149, 153, 180, 184, 193, 204, 214, 215, 228, 228, 236, 238, 272, 273, 274, 303, 306, 313, 313, 321, 327, 328, 357, 372, 373, 395, 396, 398, 399, 404, 410, 421, 439, 456, 458, 465, 468, 500, 526, 553, 562, 585, 587, 590, 628, 636, 642, 646, 674, 685, 696, 703, 709, 1678, 1680, 1687, 1690, 3566, 3573, 3573, 3578, 3604, 3614, 3620, 3658], "ζ = 1": [43, 52, 95, 100, 108, 109, 112, 121, 126, 132, 143, 144, 154, 159, 163, 174, 175, 185, 199, 206, 216, 222, 225, 235, 245, 258, 270, 278, 298, 306, 315, 316, 322, 332, 339, 345, 348, 356, 359, 398, 399, 403, 414, 418, 419, 424, 430, 431, 435, 526, 543, 557, 563, 579, 581, 585, 610, 611, 611, 618, 625, 649, 664, 726, 727, 745, 1653, 1666, 1703, 1719, 3563, 3568, 3577, 3604, 3605, 3605, 3606, 3625]}, "(0, ζ, 0)": {"ζ = 0": [0, 0, 0, 85, 99, 105, 106, 112, 121, 132, 133, 142, 152, 157, 169, 171, 183, 193, 200, 205, 220, 225, 225, 233, 237, 261, 263, 283, 284, 313, 317, 323, 327, 330, 333, 338, 367, 368, 371, 394, 399, 409, 410, 428, 429, 436, 443, 478, 479, 493, 529, 559, 559, 562, 567, 595, 600, 604, 607, 619, 635, 652, 685, 725, 729, 732, 1655, 1663, 1710, 1712, 3567, 3571, 3577, 3590, 3601, 3612, 3613, 3614], "ζ = 1/2*": [53, 61, 69, 78, 89, 105, 110, 113, 136, 137, 140, 141, 151, 159, 165, 170, 176, 191, 191, 206, 221, 224, 225, 234, 235, 264, 273, 281, 290, 306, 309, 324, 328, 334, 339, 345, 349, 363, 370, 392, 399, 414, 419, 420, 424, 424, 432, 452, 456, 502, 529, 557, 562, 566, 575, 598, 601, 607, 620, 632, 640, 648, 655, 725, 730, 739, 1654, 1665, 1705, 1717, 3564, 3571, 3575, 3599, 3602, 3607, 3610, 3621], "ζ = 1": [43, 52, 95, 100, 108, 109, 112, 121, 126, 132, 143, 144, 154, 159, 163, 174, 175, 185, 199, 206, 216, 222, 225, 235, 245, 258, 270, 278, 298, 306, 315, 316, 322, 332, 339, 345, 348, 356, 359, 398, 399, 403, 414, 418, 419, 424, 430, 431, 435, 526, 543, 557, 563, 579, 581, 585, 610, 611, 611, 618, 625, 649, 664, 726, 727, 745, 1653, 1666, 1703, 1719, 3563, 3568, 3577, 3604, 3605, 3605, 3606, 3625]}, "(0, 0, ζ)": {"ζ = 0": [0, 0, 0, 83, 88, 105, 106, 109, 121, 132, 133, 142, 157, 169, 171, 174, 183, 193, 200, 201, 220, 225, 228, 233, 237, 261, 263, 283, 283, 313, 317, 324, 327, 330, 333, 338, 360, 368, 368, 371, 394, 409, 410, 411, 429, 438, 440, 447, 479, 493, 529, 559, 559, 566, 567, 597, 600, 604, 607, 619, 635, 652, 685, 692, 725, 732, 1655, 1678, 1708, 1710, 3566, 3567, 3590, 3601, 3612, 3612, 3613, 3614], "ζ = 1/2*": [44, 79, 82, 90, 91, 101, 101, 108, 122, 124, 126, 149, 154, 158, 168, 168, 171, 190, 196, 204, 221, 227, 228, 230, 241, 270, 283, 291, 294, 302, 312, 312, 322, 332, 348, 348, 355, 358, 370, 373, 379, 397, 414, 418, 420, 436, 440, 443, 455, 486, 536, 561, 563, 567, 581, 591, 601, 602, 606, 644, 646, 660, 673, 680, 727, 731, 1654, 1671, 1707, 1715, 3563, 3568, 3585, 3602, 3608, 3611, 3613, 3618], "ζ = 1": [43, 52, 95, 100, 108, 109, 112, 121, 126, 132, 143, 144, 154, 159, 163, 174, 175, 185, 199, 206, 216, 222, 225, 235, 245, 258, 270, 278, 298, 306, 315, 316, 322, 332, 339, 345, 348, 356, 359, 398, 399, 403, 414, 418, 419, 424, 430, 431, 435, 526, 543, 557, 563, 579, 581, 585, 610, 611, 611, 618, 625, 649, 664, 726, 727, 745, 1653, 1666, 1703, 1719, 3563, 3568, 3577, 3604, 3605, 3605, 3606, 3625]}}, "density_of_states": {"bin_width_cm-1": 200, "percent_of_modes": [23, 29, 19, 13, 0, 0, 0, 0, 5, 0, 0, 0, 0, 0, 0, 0, 0, 5, 5]}, "mean_frequency_cm-1": 749, "mean_frequency_by_element_cm-1": {"Zn": 179, "Al": 456, "O": 402, "H": 1673, "F": 322}, "debye_temperature_of_the_mean_frequency_K": 1438, "widest_gap_cm-1": 1843, "branch_groups": [{"branches": 66, "range_cm-1": [0, 745], "kinetic_energy_percent": {"F": 45, "H": 19, "O": 17}}, {"branches": 4, "range_cm-1": [1653, 1719], "kinetic_energy_percent": {"H": 93}}, {"branches": 8, "range_cm-1": [3562, 3673], "kinetic_energy_percent": {"H": 94}}], "zero_point_energy_meV_per_atom": 139.4, "vibrational_free_energy_meV_per_atom": {"50 K": 139, "100 K": 138, "200 K": 130, "298 K": 116, "600 K": 41, "1000 K": -106}, "vibrational_entropy_J_per_K_mol_atoms": {"50 K": 1.2, "100 K": 4.2, "200 K": 11.0, "298 K": 16.9, "600 K": 29.8, "1000 K": 40.5}, "isochoric_heat_capacity_J_per_K_mol_atoms": {"50 K": 2.6, "100 K": 6.8, "200 K": 13.0, "298 K": 16.3, "600 K": 20.1, "1000 K": 21.7}, "isochoric_specific_heat_at_298_K_J_per_g_K": 0.951, "mean_on_site_force_constant_N_per_m": {"Zn": 171, "Al": 383, "O": 604, "H": 277, "F": 145}, "rms_displacement_along_one_axis_at_298_K_Å": {"Zn": 0.091, "Al": 0.075, "O": 0.16, "H": 0.183, "F": 0.108}, "rms_displacement_along_one_axis_at_0_K_Å": {"Zn": 0.044, "Al": 0.044, "O": 0.079, "H": 0.149, "F": 0.062}, "rms_displacement_by_axis_at_298_K_Å": {"Zn": {"a": 0.081, "b": 0.092, "c": 0.099}, "Al": {"a": 0.067, "b": 0.074, "c": 0.082}, "O": {"a": 0.111, "b": 0.227, "c": 0.113}, "H": {"a": 0.147, "b": 0.224, "c": 0.17}, "F": {"a": 0.095, "b": 0.112, "c": 0.117}}}, "structure": {"cell": {"a": 7.183, "b": 10.399, "c": 6.44}, "sites": [["Zn", "4a", 0, 0, 0], ["Al", "4c", 0.25, 0.25, 0.25], ["O", "8h", 0, 0.0687, 0.7067], ["H", "16j", 0.1082, 0.0905, 0.6231], ["F", "4e", 0, 0.25, 0.3131], ["F", "16j", 0.2131, 0.1277, 0.0571]], "relaxed_in": "r²SCAN", "starting_structure": "a calculated one from the Materials Project"}, "ground_state": {"method": "r²SCAN", "program": "dft", "energy_above_hull_meV_per_atom": 0, "magnetic_order": "none"}, "notes_on_the_results": {"notes": ["The zone's boundary is listed only where a wave doubles the cell. The softest mode there has 41% of its kinetic energy on O, 33% on Zn and 24% on F. O moves furthest."]}, "run_times": {"this_property": ["r²SCAN single point (26 atoms, 4×4×4 k-mesh): 11 s on 4 vCPUs (AMD EPYC).", "r²SCAN single point, 102 runs: from 5 s (26 atoms, 4×4×4 k-mesh) to 21 s (52 atoms, 32 k-points) on 16 vCPUs (AMD EPYC), summing to 24 min.", "r²SCAN DFPT permittivity and Born charges with their ground state (26 atoms, 48 k-points, further k-points of its own for the field's response): 13 s on 16 vCPUs (AMD EPYC).", "phonopy, phonon spectrum and thermal properties from given force constants (26 atoms): 13 s on 4 vCPUs (AMD EPYC).", "phonopy, phonon density of states from given force constants (26 atoms): 7 s on 4 vCPUs (AMD EPYC).", "phonopy, phonon dispersion from given force constants (26 atoms): 3 s on 4 vCPUs (AMD EPYC).", "Together these used 6.5 vCPU-hours."]}}